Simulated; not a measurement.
{"formula": "Sr2AlUS6", "space_group": "P2_1/c", "property": "orbital make-up of the electronic states", "method": {"name": "r²SCAN, with Löwdin's projections of the states", "program": "our DFT code", "known_error": "In our tests on 61 crystals, our DFT code and VASP agreed within 0.05 eV on a centre and 1 point on a share nine times in ten, but another choice of orbitals often changes a share by 10 to 60% of itself, and typically moves a centre by 0.1 eV, or by 0.3 for an early metal's d and 0.7 for a metal's p."}, "notes": ["Our DFT code projects the states on free atoms' orbitals, made orthogonal by Löwdin's method, and our own script averages over energy, so counts and shares are approximate.", "A shell's centre is the mean energy of the middle 80% of its filled states, over all its element's atoms, and its marks are the means around their 10% and 90% points. Its count includes its share of the bonds, so a formally empty shell has one too.", "Energies are from the valence-band top, and states are counted down to −12 eV, or −17 for Al 3p, U 6d and S 3p. A shell may have gaps between its marks, so its centre is a mean and needn't be a level. Weight in a distant band can pull a mark far out, and the centre too.", "In reality the 5f states of U are much changed by spin–orbit coupling and by correlation, which are left out, so their figures are only a rough guide.", "The shares of the highest filled and the lowest empty state are means over any states that are degenerate with them. Those within 0.3 eV can differ, since a flatter band nearby can outweigh that state.", "The rest of the states lies in shells that aren't named, such as most elements' outer s, or in no orbital, as between the atoms. Most metals' empty p shells aren't projected on, so their neighbours' counts and shares take in part of that weight.", "The empty d shell of Sr is projected on for the shares, and not for the counts.", "The d shells of Sr and U are wide enough to take in part of the neighbours' states, so their weight in the filled states can be too high.", "The remaining notes are on the crystal's structure and ground state.", "A partly filled 5f shell has several states in r²SCAN, and a calculation can end in one that is up to 0.1 eV per atom above the lowest, with another gap and another ranking of the magnetic orders.", "The ground state's moments on uranium are the spins alone, without the orbital moments that spin–orbit coupling brings. The real moments on uranium, and their order, may be quite different, or they may vanish.", "r²SCAN puts the filled 5f levels of uranium too high and the empty ones too low, so the real gap may be much wider than r²SCAN's.", "With spin–orbit coupling a gap in r²SCAN is usually too narrow, so it needn't be nearer the real one than the gap without.", "r²SCAN can choose the wrong magnetic order, or give one to a crystal that really has none."], "structure": {"cell": {"a": 6.769, "b": 7.055, "c": 11.795, "beta": 124.49}, "sites": [["Sr", "4e", 0.2263, 0.0699, 0.7469], ["Al", "2a", 0, 0, 0], ["U", "2d", 0.5, 0, 0.5], ["S", "4e", 0.1463, 0.21, 0.4555], ["S", "4e", 0.2483, 0.6928, 0.4562], ["S", "4e", 0.3267, 0.0154, 0.2399]], "relaxed_in": "r²SCAN", "starting_structure": "a calculated one from the Alexandria database"}, "values": {"filled_shells": {"Al 3p": {"electrons_per_atom": 1.7, "centre_eV": null, "lower_mark_eV": null, "upper_mark_eV": -2.8}, "U 6d": {"electrons_per_atom": 2.8, "centre_eV": null, "lower_mark_eV": null, "upper_mark_eV": -1.6}, "U 5f": {"electrons_per_atom": 2.9, "centre_eV": -0.85, "lower_mark_eV": -2.4, "upper_mark_eV": 0.0}, "S 3p": {"electrons_per_atom": 4.8, "centre_eV": -1.99, "lower_mark_eV": -4.0, "upper_mark_eV": -0.7}}, "shares_within_0.3_eV_of_the_valence_band_top_percent": {"U 5f": 98, "S 3p": 1}, "shares_within_0.3_eV_of_the_conduction_band_bottom_percent": {"U 5f": 74, "S 3p": 14, "Sr 4d": 2, "Al 3p": 1, "U 6d": 1, "the rest": 8}, "shares_of_the_highest_filled_state_percent": {"U 5f": 97, "S 3p": 3}, "shares_of_the_lowest_empty_state_percent": {"U 5f": 79, "S 3p": 9, "Sr 4d": 3, "the rest": 10}}, "ground_state": {"method": "r²SCAN", "program": "our DFT code", "energy_above_hull_meV_per_atom": 46, "magnetic_order": "antiferromagnetic"}, "notes_on_the_results": {"notes": ["Part of Al 3p lies far down, among the s bands, which pull its lower mark down to −12.1 eV, and can pull its centre too, which comes out at −6.96 eV, so neither is given as a value.", "Part of U 6d lies far down, among the s bands, which pull its lower mark down to −12.1 eV, and can pull its centre too, which comes out at −4.42 eV, so neither is given as a value."]}, "run_times": {"this_property": ["Our DFT code, r²SCAN single point with density of states, 2 runs (20 atoms, 48 k-points, 384-point k-mesh for the density of states, spin-polarised): 3.9 to 4.2 min each on 16 vCPUs (Intel Xeon).", "Of these, the runs added for the analysis of the shells (methods run: r²SCAN) used 68 vCPU-minutes.", "Of these, the runs added for the analysis of the band edges (methods run: r²SCAN) used 63 vCPU-minutes.", "A calculation may also rest on runs that weren't added for it."]}}